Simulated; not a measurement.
{"formula": "Ba2CaPdO6", "space_group": "Fm-3m", "property": "plasma frequency and Fermi velocity", "method": {"name": "r²SCAN", "program": "The DFT code and BoltzTraP2 26.3.1", "known_error": "In our tests on 28 metals, its plasma frequencies missed the measured ones by 13% in the median and were mostly too high, most of all in the magnets Fe and FeSn, at 1.7 and 2.6 times the measured."}, "notes": ["BoltzTraP2 interpolated the bands from 328 irreducible k-points. The sums over the Fermi surface are at 300 K, without spin–orbit coupling. The plasma frequency is Drude's, unscreened. All electrons are taken to have one mean free path λ, which isn't calculated. Correlations that make electrons heavier are left out.", "These are the figures of the magnetic order that is given, and can change much with that order.", "The remaining notes are on the crystal's structure and ground state.", "Without a U, r²SCAN can turn an insulating oxide or halide with moments into a metal.", "r²SCAN can give a metal moments that are too large, or that the real one lacks, and can choose the wrong order."], "structure": {"cell": {"a": 8.362}, "sites": [["Ba", "8c", 0.25, 0.25, 0.25], ["Ca", "4a", 0, 0, 0], ["Pd", "4b", 0.5, 0.5, 0.5], ["O", "24e", 0.2674, 0, 0]], "relaxed_in": "r²SCAN", "starting_structure": "a calculated one from the Alexandria database"}, "values": {"plasma_frequency_eV": 1.34, "rms_fermi_velocity_1e5_m_per_s": 1.15, "resistivity_times_mean_free_path_1e-16_ohm_m2": 34.0, "spin_polarisation_of_current_percent": -100}, "ground_state": {"method": "r²SCAN", "program": "dft", "energy_above_hull_meV_per_atom": 91, "magnetic_order": "ferromagnetic"}, "notes_on_the_results": {"notes": ["The mean plasma frequency is 0.00 eV for the majority spin and 1.34 eV for the minority spin, which add in squares. In these sums the two spins have 0.00 and 0.76 states per eV and atom. With one relaxation time, the current's spin polarisation is 100%, in favour of the minority spin."]}, "run_times": {"this_property": ["r²SCAN single point with band energies (10 atoms, 9×9×9 k-mesh, bands at 29 k-points, spin-polarised): 36 s on 4 vCPUs (Intel Xeon).", "r²SCAN single point with band energies, 6 runs (10 atoms, 9×9×9 k-mesh, spin-polarised): from 11 s (bands at 320 k-points) to 32 s (bands at 56 k-points) on 16 vCPUs, summing to 2.1 min.", "BoltzTraP2, band interpolation and Boltzmann transport, 4 runs (10 atoms, 11 bands): from 6 s (29 irreducible k-points) to 8 s (328 irreducible k-points) on 4 vCPUs (AMD EPYC), summing to 27 s.", "Together these used 38 vCPU-minutes."]}}